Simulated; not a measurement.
{"formula": "ScVO2Br2", "space_group": "Pmm2", "property": "magnetic ground state among collinear orders", "method": {"name": "r²SCAN+U+rVV10 (U = 1 eV on V)", "program": "dft", "known_error": "On oxides and halides with a U in our tests, it told rightly whether a magnet has a net moment or is an antiferromagnet in 158 of 184, missed measured ordered moments by 0.3 μB on average, and gave an order to 10 of 11 that really have none. Its competing phases and elements may have used any of our builds. Put on one zero, their energies agreed within 0.13 meV per atom in nine of ten, but about one magnetic run in fifty ended in another state."}, "notes": ["The moments are spins alone, and a site's is that within a sphere whose radius is about 0.4 of its atom's shortest bond.", "In our tests on oxides, the gap in r²SCAN with a U missed measured ones by 0.5 eV on average, and was about as often too wide as too narrow."], "caution": "Some of these results are doubtful; see the notes after them.", "values": {"magnetic_order": "antiferromagnetic", "kind_of_order_is_decided_in_this_method": true, "net_moment_μB_per_formula_unit": 0.0, "site_moments_μB": {"V": [1.56, -1.56]}, "list_of_orders": [{"order": "the ground state's order (spins opposed in none of the V–V pairs at 3.49 Å, all at 3.85 Å and all at 8.52 Å)", "energy_meV_per_magnetic_atom": -11.5}, {"order": "spins opposed in none of the V–V pairs at 3.49 Å, all at 3.85 Å and none at 8.52 Å", "energy_meV_per_magnetic_atom": -11.5}, {"order": "spins opposed in half of the V–V pairs at 3.49 Å, all at 3.85 Å and all at 8.52 Å", "energy_meV_per_magnetic_atom": -10.6}, {"order": "spins opposed in all of the V–V pairs at 3.49 Å, all at 3.85 Å and all at 8.52 Å", "energy_meV_per_magnetic_atom": -8.1}, {"order": "parallel spins", "energy_meV_per_magnetic_atom": 0}]}, "structure": {"cell": {"a": 3.494, "b": 3.847, "c": 8.521}, "sites": [["Sc", "1a", 0, 0, 0], ["V", "1d", 0.5, 0.5, 0.2135], ["O", "1b", 0, 0.5, 0.0749], ["O", "1c", 0.5, 0, 0.1456], ["Br", "1b", 0, 0.5, 0.4289], ["Br", "1c", 0.5, 0, 0.7668]], "relaxed_in": "r²SCAN+U+rVV10 (U = 1 eV on V)", "starting_structure": "a calculated one from the Open Quantum Materials Database"}, "ground_state": {"method": "r²SCAN+U+rVV10", "program": "dft", "energy_above_hull_meV_per_atom": 16}, "notes_on_the_results": {"notes": ["By their coarse meshes of k-points, the list's energies can be several meV off.", "Spins are parallel out to 3.49 Å, and opposed in all of the V–V pairs at 3.85 Å and in all at 5.20 Å. The spins form alternating (011) layers, 3.5 Å apart. The pairs that O bridges at over 140° are V–O–V at 3.85 Å (147°), all opposed.", "This is the lowest state found from 11 collinear starts. The list's distances and energies, per V, are from rougher runs with fewer k-points, on the structure relaxed from parallel spins. With the two compared states relaxed and with the full k-points, this state lies 11.7 meV per V below parallel spins. The list leaves out further states, from −8.1 up.", "The electrons with a U may settle in several states, and this is the lowest that a search found in this cell."]}}